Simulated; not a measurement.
{"material": "HfO2 with Sc on 3.12% of the cation sites and Nb on 3.12% of the cation sites, stress-free", "series": ["Fluorite oxides with 1 Sc on cation sites and 1 Nb on cation sites, in a cell of 32 formula units, stress-free: the host changes", "HfO2 with 1 X on cation sites and 1 Nb on cation sites, in a cell of 32 formula units, stress-free: the element X changes", "HfO2 with 1 Sc on cation sites and 1 X on cation sites, in a cell of 32 formula units, stress-free: the element X changes", "HfO2 with n Sc on cation sites and n Nb on cation sites, in a cell of 32 formula units, stress-free: the number n changes"], "method": "Plane-wave PAW DFT in our DFT code, with static nuclei, in a neutral periodic cell of 32 formula units, Hf30ScNbO64. Structures were searched with the learned potential PET-MAD, which also proposed the steps, and relaxed on r²SCAN+rVV10's forces at the k-point (¼, ¼, ¼). Values in r²SCAN, PBEsol and LDA are each relaxed again in that functional, on its own lattice, and HSE06's are single points on the r²SCAN+rVV10 structures. Energies, gaps and charges are taken on four k-points that include Γ, after a search for lower electronic states, which also tries spin in the main method, and in the others if the gap is narrow. A gap is between the last filled and the first empty level there, a defect's included. The smooth cutoff is centred at 570 eV, or 510 eV in HSE06. The cell's edges are free and its angles held. The polar phase's long axis is a, its polar and spacer layers alternate along b, and its polar axis is c. Space groups are those of the pure oxides. The starting state was tested for a plateau by relaxing its atoms further, towards 0.001 eV/Å, and then its cell if they moved, and any fall of over 0.5 meV per formula unit was kept. The reversed states and any minimum on a route weren't tested so. The cations are in one fixed quasi-random arrangement. Coordinations are Hoppe's effective ones, with their weighted bond lengths. The dopants' and vacancies' sites aren't searched again in the reversed state, so it can differ in energy. Uniform reversal is a climbing elastic band on which the rows of anions along c are held in step, as is the ions' net shift along a and b. The atoms are otherwise free. A barrier is its top over the starting state. That top wasn't tested for a second unstable direction, so a lower way may lie beside it. The polarisation is half the charge that a reversal moves along c, by Berry phases. Those phases, and the images' and the reversed state's energies, are at (¼, ¼, ¼). The steepest slope is the field along c at which the band's own path would run downhill throughout. Nothing is relaxed in a field, so it only estimates the intrinsic coercive field. Real films switch by nuclei and moving walls, at lower fields. The free path holds no atoms, and its barrier depends on the cell's size. It was searched with PET-MAD, on which its way between the saddles rests. The other methods have only the saddle that is highest in the main one.", "known_errors": ["The checks against measurements give mean differences, for r²SCAN+rVV10 unless another method is named. Our marks were set beforehand. A value's is in brackets, and changes between compositions or stresses have to be within 50% of their size, with 80% going the right way.", "The polarisation by the tetragonal route, against spontaneous ones inferred from Y-doped HfO2 films: 12% off on 3 values (mark 20%). This met our marks.", "That polarisation, against √3 times the remanent one of (111) HfO2 films with Ce, Y or Zr: 2.1 times as large on 5 values (mark 20%); the changes are 46% off; 2 of 2 go the right way. This missed our marks. A remanent value counts only the part of a film that is polar and switches.", "The steepest slope of a uniform reversal's energy against its polarisation, on the route where it's least, against the coercive fields along c of (111) HfO2 films with Ce, Y or Zr: 7.7 times as large on 5 values (mark 50%). This missed our marks. Films switch by nuclei and moving walls.", "Barriers have no measured values. Other dopants weren't checked, nor the effects of vacancies or strain.", "VASP's r²SCAN+rVV10 differs by 4% on 22 barriers (of 74 meV per formula unit on average).", "In undoped crystals, on 24 barriers (of 106 meV per formula unit on average), the differences from the RPA are 5% for r²SCAN+rVV10, 7% for r²SCAN, 5% for PBEsol, 9% for LDA and 12% for HSE06.", "The free path is searched twice, the second time harder, and the lower sound one is kept. ", "Our DFT code warns that the Berry phases' mesh is coarse, but 2×2×4 k-points changed 15 polarisations by 0.3% at most.", "Another quasi-random arrangement of the dopants changed 48 uniform barriers by 11% on average, and 37 meV per formula unit at most."], "starting_state": {"r²SCAN+rVV10": {"a_b_c_A": [5.228, 5.013, 5.04], "volume_per_cation_site_A3": 33.02, "by_element": {"Sc": {"coordination": 6.7, "bond_A": 2.159, "bader_charge_e": 2.14}, "Hf": {"coordination": 6.8, "bond_A": 2.13, "bader_charge_e": 2.73}, "Nb": {"coordination": 6.5, "bond_A": 2.044, "bader_charge_e": 2.88}, "O": {"coordination": 3.4, "bond_A": 2.127, "bader_charge_e": -1.36}}, "mean_anion_shifts_from_fluorite_A": {"tetragonal_along_a": 0.352, "polar_along_c": 0.286, "antipolar_along_c": 0.285}}, "gap_eV": {"r²SCAN+rVV10": 3.52, "HSE06": 4.63}}, "uniform_reversal": {"by the tetragonal structure": {"motion": "The threefold oxygens go back through their fluorite sites, and the same layers end polar.", "barrier_meV_per_formula_unit": {"r²SCAN+rVV10": 80.2, "r²SCAN": 82.5, "PBEsol": 75.2, "LDA": 75.6, "HSE06": 73.5}, "polarisation_uC_per_cm2": {"r²SCAN+rVV10": 54.0, "r²SCAN": 52.2, "PBEsol": 54.6, "LDA": 57.1}, "steepest_slope_as_a_field_there_and_back_MV_per_cm": {"r²SCAN+rVV10": [18.7, 18.6], "r²SCAN": [17.8, 16.7], "PBEsol": [17.6, 17.4], "LDA": [18.5, 18.6]}, "reversed_state's_energy_meV_per_formula_unit": {"r²SCAN+rVV10": -0.3, "r²SCAN": -0.3, "PBEsol": -0.2, "LDA": -0.1}, "r²SCAN+rVV10": {"tetragonal_minimum": "yes", "anions'_mean_travel_against_the_cations_A": 0.571, "effective_charge_of_an_anion_over_that_travel_e": -1.95, "images": {"charge_switched_uC_per_cm2": [0.0, 7.2, 14.2, 21.1, 28.5, 35.6, 54.0, 72.7, 79.0, 86.6, 93.8, 100.8, 108.1], "energy_meV_per_formula_unit": [0.0, 9.8, 33.2, 58.9, 75.5, 79.6, 74.7, 80.2, 76.7, 60.0, 33.7, 9.9, -0.3], "largest_force_left_eV_per_A": 0.03}}, "top": {"r²SCAN+rVV10": {"a_b_c_A": [5.199, 5.047, 5.05], "volume_per_cation_site_A3": 33.13, "by_element": {"Sc": {"coordination": 6.2, "bond_A": 2.151, "bader_charge_e": 2.14}, "Hf": {"coordination": 6.4, "bond_A": 2.125, "bader_charge_e": 2.74}, "Nb": {"coordination": 4.6, "bond_A": 1.943, "bader_charge_e": 2.85}, "O": {"coordination": 3.1, "bond_A": 2.119, "bader_charge_e": -1.36}}, "mean_anion_shifts_from_fluorite_A": {"tetragonal_along_a": 0.294, "polar_along_c": -0.09, "antipolar_along_c": -0.058}}, "gap_eV": {"r²SCAN+rVV10": 3.81, "HSE06": 4.92}}}, "with the layers changing roles": {"motion": "The spacer layers turn polar as the polar ones turn into spacers. Halfway is the Pbcn structure, or the tetragonal one where the antipolar shift vanishes.", "barrier_meV_per_formula_unit": {"r²SCAN+rVV10": 86.4, "r²SCAN": 59.1, "PBEsol": 84.1, "LDA": 128.8, "HSE06": 44.8}, "HSE06_along_the_band": {"about": "The r²SCAN+rVV10 top is image 4, where the start is 0. HSE06 was run on each inner image whose r²SCAN+rVV10 energy over the start is positive and exceeds 80% of HSE06's at that top, and its highest counts as its top. Its own path wasn't relaxed.", "energy_by_image_meV_per_formula_unit": {"2": 30.6, "3": 44.8, "4": 41.6, "5": 12.9, "6": -9.8, "7": 11.3, "8": 41.4, "9": 44.7, "10": 30.9}}, "another_way": "In r²SCAN+rVV10 this band keeps an antipolar shift halfway, as the Pbcn structure does. A second band to the same state, begun by the tetragonal structure, has a barrier of 81.2 meV per formula unit. So this route's other values aren't for the lowest way to that state.", "polarisation_uC_per_cm2": {"r²SCAN+rVV10": 54.0, "r²SCAN": 52.2, "PBEsol": 54.5, "LDA": 57.1}, "steepest_slope_as_a_field_there_and_back_MV_per_cm": {"r²SCAN+rVV10": [16.2, 16.2], "r²SCAN": [18.4, 18.9], "PBEsol": [15.4, 15.6], "LDA": [20.9, 21.0]}, "reversed_state's_energy_meV_per_formula_unit": {"r²SCAN+rVV10": -0.1, "r²SCAN": -0.1, "PBEsol": -0.1, "LDA": -0.1}, "antipolar_shift_near_halfway_A": {"r²SCAN+rVV10": 0.4, "r²SCAN": 0.4, "PBEsol": 0.4, "LDA": 0.39}, "r²SCAN+rVV10": {"anions'_mean_travel_against_the_cations_A": 0.57, "effective_charge_of_an_anion_over_that_travel_e": -1.95, "images": {"charge_switched_uC_per_cm2": [0.0, 10.4, 21.3, 30.8, 39.0, 48.6, 54.1, 59.7, 69.4, 76.9, 86.4, 97.7, 108.0], "energy_meV_per_formula_unit": [0.0, 16.3, 51.5, 77.8, 86.5, 73.2, 60.9, 72.3, 86.4, 78.8, 52.8, 16.5, -0.1], "largest_force_left_eV_per_A": 0.03}}, "top": {"r²SCAN+rVV10": {"a_b_c_A": [5.505, 4.987, 5.115], "volume_per_cation_site_A3": 35.1, "by_element": {"Sc": {"coordination": 5.9, "bond_A": 2.118, "bader_charge_e": 2.14}, "Hf": {"coordination": 5.8, "bond_A": 2.085, "bader_charge_e": 2.74}, "Nb": {"coordination": 5.5, "bond_A": 1.983, "bader_charge_e": 2.9}, "O": {"coordination": 2.9, "bond_A": 2.082, "bader_charge_e": -1.36}}, "mean_anion_shifts_from_fluorite_A": {"tetragonal_along_a": 0.483, "polar_along_c": 0.091, "antipolar_along_c": 0.315}}, "gap_eV": {"r²SCAN+rVV10": 4.06, "HSE06": 5.18}}}, "across the cation planes": {"motion": "The threefold oxygens go on through a plane of cations, by the Pbcm structure. That moves charge the opposite way to the other two routes.", "barrier_meV_per_formula_unit": {"r²SCAN+rVV10": 164.0, "r²SCAN": 177.7, "PBEsol": 166.4, "LDA": 162.7, "HSE06": 195.4}, "polarisation_uC_per_cm2": {"r²SCAN+rVV10": 68.3, "r²SCAN": 69.4, "PBEsol": 67.8, "LDA": 67.4}, "steepest_slope_as_a_field_there_and_back_MV_per_cm": {"r²SCAN+rVV10": [17.3, 17.2], "r²SCAN": [18.1, 18.1], "PBEsol": [17.7, 17.7], "LDA": [18.0, 18.1]}, "reversed_state's_energy_meV_per_formula_unit": {"r²SCAN+rVV10": 0.0, "r²SCAN": -0.1, "PBEsol": 0.0, "LDA": 0.0}, "r²SCAN+rVV10": {"anions'_mean_travel_against_the_cations_A": 0.69, "effective_charge_of_an_anion_over_that_travel_e": -2.04, "images": {"charge_switched_uC_per_cm2": [0.0, 8.6, 19.5, 33.3, 49.8, 68.1, 86.8, 103.2, 117.1, 128.1, 136.5], "energy_meV_per_formula_unit": [0.0, 11.2, 44.6, 93.8, 142.4, 163.9, 142.0, 93.1, 43.8, 10.6, 0.0], "largest_force_left_eV_per_A": 0.04}}, "top": {"r²SCAN+rVV10": {"a_b_c_A": [5.257, 4.97, 4.929], "volume_per_cation_site_A3": 32.2, "by_element": {"Sc": {"coordination": 5.9, "bond_A": 2.121, "bader_charge_e": 2.12}, "Hf": {"coordination": 6.2, "bond_A": 2.113, "bader_charge_e": 2.72}, "Nb": {"coordination": 5.7, "bond_A": 2.003, "bader_charge_e": 2.87}, "O": {"coordination": 3.0, "bond_A": 2.096, "bader_charge_e": -1.35}}, "mean_anion_shifts_from_fluorite_A": {"tetragonal_along_a": 0.368, "polar_along_c": 0.616, "antipolar_along_c": 0.616}}, "gap_eV": {"r²SCAN+rVV10": 3.78, "HSE06": 4.8}}}}, "easiest_uniform_route": {"r²SCAN+rVV10": "by the tetragonal structure or with the layers changing roles (within 2 meV)", "r²SCAN": "with the layers changing roles", "note": "r²SCAN+rVV10 counts the second band with the layers changing roles. The other methods have only the first bands."}, "lowest_free_path_found": {"search": "PET-MAD relaxed 14 paths, towards 3 reversed states. The one that was kept, by its r²SCAN+rVV10 top, began as the route across the cation planes, taken by single rows of oxygen. It has 6 high summits in PET-MAD, of which r²SCAN+rVV10 refined 1. No path began from the second, lower band with the layers changing roles, which might have led to a lower one.", "barrier_meV_per_formula_unit": {"r²SCAN+rVV10": 57.6, "r²SCAN": 61.9, "PBEsol": 56.6, "LDA": 56.4}, "PET-MAD": {"deepest_well_on_the_way_under_both_polar_states_meV_per_formula_unit": 13}, "r²SCAN+rVV10": {"barrier_eV_per_cell": 1.84, "barrier_over_the_lowest_uniform_one": 0.72, "rows_of_oxygen_at_the_top": {"under a fifth of the way": 0, "on their way": 3, "over four fifths of the way": 5}}, "top": {"r²SCAN+rVV10": {"a_b_c_A": [5.221, 4.984, 5.037], "volume_per_cation_site_A3": 32.77, "by_element": {"Sc": {"coordination": 6.8, "bond_A": 2.16, "bader_charge_e": 2.14}, "Hf": {"coordination": 6.7, "bond_A": 2.128, "bader_charge_e": 2.73}, "Nb": {"coordination": 6.4, "bond_A": 2.038, "bader_charge_e": 2.88}, "O": {"coordination": 3.4, "bond_A": 2.122, "bader_charge_e": -1.36}}, "mean_anion_shifts_from_fluorite_A": {"tetragonal_along_a": 0.319, "polar_along_c": 0.81, "antipolar_along_c": 0.808}}, "gap_eV": {"r²SCAN+rVV10": 3.65, "HSE06": 4.75}}}, "changes": {"from": "HfO2, stress-free", "the barrier to uniform reversal by the tetragonal structure, in meV per formula unit": {"r²SCAN+rVV10": -5.4, "r²SCAN": -2.1, "PBEsol": -4.6, "LDA": -3.3, "HSE06": -6.7, "methods_agree_on_the_sign": "yes"}, "the barrier to uniform reversal with the layers changing roles, in meV per formula unit": {"r²SCAN+rVV10": -6.4, "r²SCAN": -6.4, "PBEsol": -6.2, "LDA": -5.8, "HSE06": -7.2, "methods_agree_on_the_sign": "yes"}, "the barrier to uniform reversal across the cation planes, in meV per formula unit": {"r²SCAN+rVV10": -3.7, "r²SCAN": -4.3, "PBEsol": -4.1, "HSE06": -4.7, "methods_agree_on_the_sign": "yes"}, "the barrier on the lowest free path found, in meV per formula unit": {"r²SCAN+rVV10": -3.3, "PBEsol": -3.4, "LDA": -3.3, "HSE06": -4.0, "methods_agree_on_the_sign": "yes"}, "the polarisation that reverses by the tetragonal structure, in μC/cm²": {"r²SCAN+rVV10": 0.1, "r²SCAN": 0.0, "PBEsol": 0.2, "LDA": 0.2, "methods_agree_on_the_sign": "too close to tell"}, "the polarisation that reverses across the cation planes, in μC/cm²": {"r²SCAN+rVV10": 0.1, "r²SCAN": 0.1, "PBEsol": 0.1, "LDA": 0.0, "methods_agree_on_the_sign": "too close to tell"}}, "r²SCAN+rVV10_structure_at_the_top_by_the_tetragonal_structure": {"cell_A": [[10.399, 0.0, 0.0], [0.0, 10.095, 0.0], [0.0, 0.0, 10.099]], "fractional_positions": {"Sc": "0.9979 0.9975 0.0251", "Hf": "0.9967 0.0025 0.5232; 0.9976 0.2436 0.2683; 0.0067 0.2439 0.7768; 0.9946 0.4959 0.0231; 0.9923 0.5051 0.5267; 0.0021 0.7532 0.2726; 0.0062 0.7480 0.7811; 0.2538 0.0017 0.2736; 0.2539 0.0024 0.7784; 0.2434 0.2464 0.0265; 0.2457 0.2474 0.5271; 0.2534 0.5010 0.7768; 0.2495 0.7495 0.0256; 0.2406 0.7495 0.5255; 0.4951 0.0050 0.0252; 0.4921 0.0011 0.5251; 0.5076 0.2475 0.2775; 0.5029 0.2500 0.7762; 0.5009 0.5041 0.0226; 0.4974 0.5012 0.5261; 0.5086 0.7509 0.2714; 0.5019 0.7488 0.7727; 0.7555 0.9995 0.2715; 0.7557 0.0030 0.7753; 0.7448 0.2447 0.0232; 0.7460 0.2455 0.5265; 0.7570 0.5017 0.2743; 0.7548 0.5028 0.7742; 0.7491 0.7528 0.0203; 0.7450 0.7507 0.5261", "Nb": "0.2551 0.5009 0.2764", "O": "0.1475 0.1200 0.1524; 0.1000 0.1326 0.4025; 0.1487 0.1170 0.6487; 0.1062 0.1198 0.9002; 0.0922 0.3619 0.1337; 0.1659 0.3787 0.3833; 0.0919 0.3629 0.6312; 0.1551 0.3668 0.8861; 0.1601 0.6131 0.1558; 0.0981 0.6284 0.4029; 0.1474 0.6180 0.6521; 0.1037 0.6206 0.9067; 0.1009 0.8590 0.1340; 0.1534 0.8762 0.3892; 0.0890 0.8615 0.6331; 0.1589 0.8619 0.8814; 0.3974 0.1389 0.1440; 0.3509 0.1287 0.3965; 0.3971 0.1344 0.6451; 0.3534 0.1306 0.8970; 0.3370 0.3927 0.1433; 0.4092 0.3820 0.3886; 0.3440 0.3847 0.6405; 0.4046 0.3810 0.8940; 0.4048 0.6373 0.1395; 0.3436 0.6255 0.3883; 0.3969 0.6356 0.6378; 0.3533 0.6313 0.8914; 0.3478 0.8891 0.1358; 0.4050 0.8771 0.3878; 0.3397 0.8870 0.6358; 0.4064 0.8835 0.8874; 0.6460 0.1191 0.1466; 0.6009 0.1148 0.3965; 0.6466 0.1177 0.6471; 0.6022 0.1205 0.8967; 0.5903 0.3663 0.1357; 0.6611 0.3616 0.3834; 0.5925 0.3644 0.6352; 0.6556 0.3679 0.8860; 0.6552 0.6200 0.1423; 0.5969 0.6144 0.3911; 0.6471 0.6176 0.6436; 0.6025 0.6199 0.8921; 0.5976 0.8691 0.1334; 0.6575 0.8619 0.3817; 0.5901 0.8638 0.6318; 0.6549 0.8666 0.8825; 0.8934 0.1258 0.1446; 0.8498 0.1315 0.3937; 0.8992 0.1354 0.6429; 0.8523 0.1355 0.8907; 0.8422 0.3794 0.1340; 0.9140 0.3880 0.3807; 0.8396 0.3900 0.6293; 0.9069 0.3851 0.8804; 0.9067 0.6219 0.1527; 0.8478 0.6306 0.4008; 0.8969 0.6350 0.6511; 0.8533 0.6279 0.9006; 0.8489 0.8731 0.1428; 0.9059 0.8860 0.3859; 0.8402 0.8909 0.6313; 0.9026 0.8816 0.8864"}}, "run_times": ["tighter r²SCAN+rVV10 relaxations of the phases in our DFT code, 15 runs (96 atoms): 93 to 213 s each on 8 vCPUs (Intel Xeon).", "one route's r²SCAN+rVV10 relaxations and elastic bands in our DFT code, with starts and steps from PET-MAD, 4 runs (96 atoms): 965 to 1,436 s each on 8 vCPUs (AMD EPYC, Intel Xeon).", "a search for paths with PET-MAD, and its r²SCAN+rVV10 saddles in our DFT code, 2 runs (96 atoms): 1,177 to 1,746 s each on 16 vCPUs (AMD EPYC).", "r²SCAN+rVV10 single points in our DFT code, with a search for lower electronic states and Bader charges (96 atoms): 1,005 s on 16 vCPUs (AMD EPYC).", "the phases, bands and saddle relaxed again in r²SCAN, in our DFT code, with steps from PET-MAD (96 atoms): 2,166 s on 8 vCPUs (AMD EPYC).", "tighter r²SCAN relaxations of the phases in our DFT code (96 atoms): 479 s on 8 vCPUs (AMD EPYC).", "r²SCAN single points in our DFT code, with a search for lower electronic states (96 atoms): 624 s on 16 vCPUs (AMD EPYC).", "the phases, bands and saddle relaxed again in PBEsol, in our DFT code, with steps from PET-MAD (96 atoms): 1,531 s on 8 vCPUs (AMD EPYC).", "tighter PBEsol relaxations of the phases in our DFT code (96 atoms): 408 s on 8 vCPUs (AMD EPYC).", "PBEsol single points in our DFT code, with a search for lower electronic states (96 atoms): 171 s on 16 vCPUs (AMD EPYC).", "the phases, bands and saddle relaxed again in LDA, in our DFT code, with steps from PET-MAD (96 atoms): 1,554 s on 8 vCPUs (AMD EPYC).", "tighter LDA relaxations of the phases in our DFT code (96 atoms): 338 s on 8 vCPUs (AMD EPYC).", "LDA single points in our DFT code, with a search for lower electronic states (96 atoms): 150 s on 16 vCPUs (AMD EPYC).", "HSE06 single points in our DFT code, with a search for lower electronic states (96 atoms): 92 s on one H200.", "r²SCAN+rVV10 single points in our DFT code, with a search for lower electronic states and Berry phases (96 atoms): 1,522 s on 16 vCPUs (AMD EPYC).", "r²SCAN single points in our DFT code, with a search for lower electronic states and Berry phases (96 atoms): 1,228 s on 16 vCPUs (AMD EPYC).", "PBEsol single points in our DFT code, with a search for lower electronic states and Berry phases (96 atoms): 355 s on 16 vCPUs (AMD EPYC).", "LDA single points in our DFT code, with a search for lower electronic states and Berry phases (96 atoms): 378 s on 16 vCPUs (AMD EPYC).", "r²SCAN+rVV10 single points in our DFT code, with a search for lower electronic states, 3 runs (96 atoms): 101 to 229 s each on 16 vCPUs (AMD EPYC).", "HSE06 single points in our DFT code, with a search for lower electronic states (96 atoms): 95 s on one H100."]}